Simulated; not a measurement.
{"material": "WN on AlGaAs₂(001)", "family": "metallic compounds on III–V and II–VI semiconductors", "design": {"semiconductor": "AlGaAs2", "face": "(001)", "contact": "WN"}, "name": "WN on AlGaAs₂(001)", "semiconductor": "AlGaAs2", "semiconductor_face": "(001)", "contact": "WN", "contact_structure": "WC type", "contact_space_group": "P-6m2", "spin": "none, so any magnetic order is left out", "terminating_element": null, "segregated_element": null, "method": "Periodic cells of alternating semiconductor and contact, each with two interfaces and its own orientation of the contact, which takes the strain. The learned potential PET-MAD chose each cell's endings and arrangement. Our DFT code then relaxed all but the semiconductor's middle in r²SCAN (PAW, 480 eV). A barrier joins r²SCAN's Fermi level to the bulk's HSE06 band edges through the electrostatic potential in that middle, with spin–orbit coupling in the valence edge. It and the interface energy are means of the cell's two interfaces. The interface energy is against the bulk semiconductor and the strained contact, whose strain energy is the learned potential's, at the chemical potentials given, which are in the middle of any range that is left free, and against the pure element for any added atoms. That with no reservoir has each cell at the potentials that favour it least, of those that the two crystals allow with the difference between the two mixed elements held as given. A relaxation has settled once its forces are under 0.12 eV/Å and the next step promises under 0.03 eV, or once they are under 0.35 eV/Å and two steps have gained under 0.03 eV.", "check_against_measurements": {"summary": "This method failed its comparison with measurements on such contacts. Against 47 published barriers of cleanly laid contacts on III–V crystals, nearly all pure metals and two on an antimony-covered face, it was 0.30 eV off (root mean square), and 0.19 eV too low on average. The difference between two contacts on one crystal was 0.22 eV off, which is worse than the 0.17 eV of predicting none, though the difference between two semiconductors under one metal did beat that. These compounds, the ordered alloys and interface energies are unchecked. So these values are this method's, and aren't known to be a real contact's.", "properties": {}}, "notes": ["arsenic's chemical potential is against its layers as r²SCAN relaxed them, which lie much further apart than in grey arsenic", "every interface is clean and at 0 K; the search lets the outer 3 to 4 Å of each crystal mix, which for a reactive metal can take up most or all of the contact, as that may be only 11 Å thick", "the search is short and can miss the lowest arrangement, and the barriers have no image lowering or band bending", "the k-mesh is shifted to leave out the zone's centre, so states at a band's very edge aren't sampled; a negative barrier means that the Fermi level lies in the band, and its size is rough", "VASP supplied the band edges' small steps from the k-mesh to the true extrema, and the spin–orbit shift", "the two mixed elements' chemical potentials differ as the energies of formation of AlAs and GaAs do, or as nearly as the contact allows", "AlGaAs₂ is an ordered crystal, which stands for the alloy with equal parts", "a parent compound's calculated gap is 0.2 to 0.4 eV too narrow, so this crystal's is probably narrower than the real alloy's"], "caution": "Some of these results are doubtful; see the notes after them.", "electron_barrier_eV": 0.62, "hole_barrier_eV": 1.12, "hse06_band_gap_eV": 1.74, "interface_energy_J_per_m2": -1.73, "interface_energy_with_no_reservoir_J_per_m2": -1.23, "values_are": "means over the cells", "cells_without_a_result": 0, "barrier_standard_error_eV": 0.14, "barrier_standard_error_is": "from the 0.14 eV by which such a contact's cells usually scatter", "chemical_potentials_against_the_elements_eV": {"Al": -0.79, "Ga": -0.45, "As": -0.45, "W": -0.16, "N": -0.16}, "cells": [{"contact_face": "(0001)", "contact_strains_percent": [-0.4, -4.2], "area_angstrom2": 80.6, "formula": "Al27As40Ga20N60W48", "electron_barrier_eV": 0.62, "hole_barrier_eV": 1.12, "interface_energy_J_per_m2": -1.73, "k_mesh": [6, 2, 1], "largest_force_eV_per_angstrom": 0.148, "relaxation_settled": true, "thickest_mixed_layer_angstrom": 0.0, "contact_atoms": 108, "contact_atoms_over_3.6_angstrom_from_the_semiconductors": 60, "structure_from_the_learned_potential": {"lattice_angstrom": [[4.015, 4.015, 0.0], [-12.044, 8.029, 0.0], [-5.936, 2.758, 37.285]], "species": ["N", "N", "N", "N", "N", "N", "N", "N", "N", "N", "N", "N", "W", "W", "W", "W", "W", "W", "W", "W", "W", "W", "W", "W", "N", "N", "N", "N", "N", "N", "N", "N", "N", "N", "N", "N", "Al", "Al", "Al", "Al", "Al", "Al", "As", "As", "As", "As", "As", "Ga", "Ga", "Ga", "Ga", "Ga", "As", "As", "As", "As", "As", "Al", "Al", "Al", "Al", "Al", "As", "As", "As", "As", "As", "Ga", "Ga", "Ga", "Ga", "Ga", "As", "As", "As", "As", "As", "Al", "Al", "Al", "Al", "Al", "As", "As", "As", "As", "As", "Ga", "Ga", "Ga", "Ga", "Ga", "As", "As", "As", "As", "As", "Al", "Al", "Al", "Al", "Al", "As", "As", "As", "As", "As", "Ga", "Ga", "Ga", "Ga", "Ga", "As", "As", "As", "As", "As", "Al", "Al", "Al", "Al", "Al", "Al", "N", "N", "N", "N", "N", "N", "N", "N", "N", "N", "N", "N", "W", "W", "W", "W", "W", "W", "W", "W", "W", "W", "W", "W", "N", "N", "N", "N", "N", "N", "N", "N", "N", "N", "N", "N", "W", "W", "W", "W", "W", "W", "W", "W", "W", "W", "W", "W", "N", "N", "N", "N", "N", "N", "N", "N", "N", "N", "N", "N", "W", "W", "W", "W", "W", "W", "W", "W", "W", "W", "W", "W"], "cartesian_positions_angstrom": [[-7.709, 8.274, -14.324], [-5.017, 7.613, -14.317], [-4.377, 4.938, -14.299], [0.3, 6.274, -14.282], [-10.41, 8.962, -14.305], [-1.045, 1.602, -14.326], [-7.066, 5.605, -14.283], [0.966, 3.616, -14.245], [-2.364, 6.939, -14.264], [-8.375, 10.978, -14.3], [-5.706, 10.306, -14.264], [-1.686, 4.304, -14.258], [-8.842, 9.409, -12.92], [-5.502, 6.082, -12.909], [-6.155, 8.716, -12.884], [-0.807, 7.399, -12.807], [0.506, 2.05, -12.862], [-2.155, 2.744, -12.91], [2.526, 4.057, -12.832], [-3.475, 8.03, -12.806], [-8.174, 6.756, -12.809], [-0.137, 4.71, -12.731], [-2.837, 5.384, -12.803], [-6.817, 11.444, -12.818], [-7.708, 8.335, -11.598], [-1.081, 1.617, -11.614], [0.389, 6.3, -11.572], [-10.378, 9.006, -11.58], [-4.453, 4.985, -11.569], [-2.329, 6.918, -11.525], [-7.006, 5.604, -11.532], [1.036, 3.545, -11.513], [-8.404, 10.953, -11.6], [-5.75, 10.251, -11.478], [-5.067, 7.612, -11.442], [-1.736, 4.254, -11.381], [-7.372, 9.851, -10.506], [-4.529, 9.225, -10.449], [1.613, 2.261, -10.157], [-1.88, 5.794, -10.066], [-5.522, 5.997, -10.201], [-2.13, 2.422, -10.2], [-3.803, 5.986, -8.498], [0.041, 6.041, -8.554], [-0.204, 2.14, -8.558], [-7.607, 5.984, -8.434], [-8.41, 10.059, -8.437], [-0.075, 0.109, -7.156], [-4.003, 3.988, -7.095], [-3.903, 7.993, -7.065], [0.003, 4.065, -7.084], [-8.085, 8.019, -7.096], [-10.098, 8.014, -5.7], [-1.951, 8.021, -5.622], [-6.006, 8.038, -5.718], [1.996, 4.027, -5.657], [-2.003, 4.02, -5.66], [-6.022, 10.037, -4.256], [-2.007, 6.022, -4.256], [-6.022, 6.022, -4.256], [-10.037, 10.037, -4.256], [-2.007, 2.007, -4.256], [-8.029, 6.022, -2.844], [0.0, 6.022, -2.844], [-4.015, 6.022, -2.844], [-8.029, 10.037, -2.844], [0.0, 2.007, -2.844], [-8.029, 8.029, -1.422], [-4.015, 4.015, -1.422], [-4.015, 8.029, -1.422], [0.0, 0.0, -1.422], [0.0, 4.015, -1.422], [-10.037, 8.029, 0.0], [-2.007, 8.029, 0.0], [-6.022, 8.029, 0.0], [2.007, 4.015, 0.0], [-2.007, 4.015, 0.0], [-6.022, 10.037, 1.411], [-2.007, 6.022, 1.411], [-6.022, 6.022, 1.411], [-10.037, 10.037, 1.411], [-2.007, 2.007, 1.411], [-8.029, 6.022, 2.822], [0.0, 6.022, 2.822], [-4.015, 6.022, 2.822], [-8.029, 10.037, 2.822], [0.0, 2.007, 2.822], [-8.029, 8.029, 4.245], [-4.015, 4.015, 4.245], [-4.015, 8.029, 4.245], [0.0, 0.0, 4.245], [0.0, 4.015, 4.245], [-10.033, 8.014, 5.651], [-1.997, 8.034, 5.684], [-6.019, 8.015, 5.673], [1.999, 4.021, 5.664], [-2.014, 4.023, 5.69], [-10.016, 10.025, 7.038], [-6.038, 10.028, 7.065], [-2.041, 2.005, 7.089], [-1.991, 6.038, 7.106], [-6.01, 6.022, 7.107], [0.014, 1.942, 8.415], [-8.053, 6.03, 8.477], [-8.04, 10.027, 8.477], [-3.989, 6.087, 8.543], [-0.01, 6.003, 8.571], [-3.999, 4.073, 9.935], [-8.081, 8.022, 9.905], [0.048, 3.877, 9.88], [4.045, 4.006, 9.902], [-4.125, 8.112, 9.988], [-6.044, 4.396, 11.27], [-1.957, 3.585, 11.255], [-6.158, 8.229, 11.388], [-10.057, 7.98, 11.376], [2.053, 3.792, 11.316], [-6.435, 10.152, 13.028], [-1.98, 1.504, 13.012], [-9.801, 9.901, 12.888], [-6.274, 6.416, 12.992], [-1.191, 4.528, 13.271], [-1.826, 7.367, 13.336], [-8.266, 9.758, 14.208], [0.417, 5.066, 14.257], [-2.225, 5.745, 14.3], [-6.942, 4.385, 14.43], [-7.561, 6.989, 14.35], [1.112, 2.322, 14.343], [-0.97, 0.432, 14.386], [-1.591, 2.985, 14.348], [-4.992, 6.36, 14.414], [-5.631, 9.103, 14.447], [-4.323, 3.692, 14.419], [-10.312, 7.631, 14.398], [-3.419, 6.81, 15.651], [2.643, 2.831, 15.623], [-8.73, 8.158, 15.567], [-0.004, 3.469, 15.621], [-2.745, 4.153, 15.629], [-8.076, 5.497, 15.664], [-6.761, 10.177, 15.74], [-6.068, 7.515, 15.703], [0.626, 0.8, 15.628], [-0.69, 6.15, 15.706], [-2.07, 1.479, 15.726], [-5.397, 4.822, 15.749], [-8.321, 9.706, 17.088], [-2.278, 5.699, 17.092], [-6.965, 4.352, 17.132], [1.089, 2.355, 17.082], [-7.634, 7.054, 17.086], [-1.592, 3.044, 17.099], [-5.621, 9.067, 17.161], [-10.29, 7.721, 17.11], [-4.952, 6.388, 17.145], [-0.924, 0.354, 17.12], [0.414, 5.009, 17.137], [-4.262, 3.688, 17.149], [-3.389, 6.822, 18.599], [-0.73, 6.149, 18.608], [-5.412, 4.817, 18.62], [-2.706, 4.16, 18.574], [-0.058, 3.466, 18.569], [2.63, 2.807, 18.577], [-6.762, 10.172, 18.62], [-2.047, 1.481, 18.612], [0.622, 0.81, 18.559], [-8.742, 8.168, 18.562], [-6.089, 7.497, 18.623], [-8.065, 5.502, 18.584], [-6.962, 4.361, 20.068], [-4.279, 3.691, 20.057], [-4.957, 6.372, 20.063], [-2.274, 5.701, 20.063], [0.404, 5.027, 20.047], [-0.933, 0.343, 20.051], [-10.303, 7.705, 20.037], [-1.603, 3.019, 20.055], [1.073, 2.351, 20.035], [-8.299, 9.714, 20.069], [-5.621, 9.048, 20.069], [-7.634, 7.043, 20.056], [-3.421, 6.806, 21.526], [-0.717, 6.147, 21.524], [-5.403, 4.833, 21.52], [-2.732, 4.152, 21.489], [-0.042, 3.485, 21.492], [2.629, 2.814, 21.523], [-6.751, 10.166, 21.545], [-2.076, 1.448, 21.533], [0.61, 0.792, 21.484], [-8.758, 8.157, 21.524], [-6.083, 7.483, 21.565], [-8.091, 5.504, 21.5]]}, "structure_relaxed_in_r2scan": {"lattice_angstrom": [[4.015, 4.015, 0.0], [-12.044, 8.029, 0.0], [-5.92, 2.777, 37.325]], "species": ["N", "N", "N", "N", "N", "N", "N", "N", "N", "N", "N", "N", "W", "W", "W", "W", "W", "W", "W", "W", "W", "W", "W", "W", "N", "N", "N", "N", "N", "N", "N", "N", "N", "N", "N", "N", "Al", "Al", "Al", "Al", "Al", "Al", "As", "As", "As", "As", "As", "Ga", "Ga", "Ga", "Ga", "Ga", "As", "As", "As", "As", "As", "Al", "Al", "Al", "Al", "Al", "As", "As", "As", "As", "As", "Ga", "Ga", "Ga", "Ga", "Ga", "As", "As", "As", "As", "As", "Al", "Al", "Al", "Al", "Al", "As", "As", "As", "As", "As", "Ga", "Ga", "Ga", "Ga", "Ga", "As", "As", "As", "As", "As", "Al", "Al", "Al", "Al", "Al", "As", "As", "As", "As", "As", "Ga", "Ga", "Ga", "Ga", "Ga", "As", "As", "As", "As", "As", "Al", "Al", "Al", "Al", "Al", "Al", "N", "N", "N", "N", "N", "N", "N", "N", "N", "N", "N", "N", "W", "W", "W", "W", "W", "W", "W", "W", "W", "W", "W", "W", "N", "N", "N", "N", "N", "N", "N", "N", "N", "N", "N", "N", "W", "W", "W", "W", "W", "W", "W", "W", "W", "W", "W", "W", "N", "N", "N", "N", "N", "N", "N", "N", "N", "N", "N", "N", "W", "W", "W", "W", "W", "W", "W", "W", "W", "W", "W", "W"], "cartesian_positions_angstrom": [[-7.676, 8.263, -14.261], [-4.99, 7.622, -14.245], [-4.368, 4.948, -14.22], [0.312, 6.296, -14.188], [-10.391, 8.952, -14.261], [-1.029, 1.616, -14.314], [-7.062, 5.609, -14.123], [0.988, 3.617, -14.224], [-2.344, 6.974, -14.119], [-8.325, 10.976, -14.299], [-5.649, 10.341, -14.151], [-1.654, 4.334, -14.184], [-8.811, 9.418, -12.919], [-5.477, 6.089, -12.879], [-6.122, 8.735, -12.865], [-0.78, 7.419, -12.741], [0.533, 2.056, -12.85], [-2.126, 2.742, -12.893], [2.567, 4.066, -12.85], [-3.451, 8.056, -12.728], [-8.149, 6.78, -12.734], [-0.11, 4.719, -12.704], [-2.809, 5.405, -12.779], [-6.788, 11.466, -12.788], [-7.685, 8.369, -11.561], [-1.045, 1.607, -11.604], [0.415, 6.299, -11.532], [-10.351, 9.017, -11.56], [-4.413, 4.999, -11.528], [-2.309, 6.934, -11.457], [-6.992, 5.627, -11.44], [1.068, 3.559, -11.508], [-8.383, 10.965, -11.586], [-5.738, 10.26, -11.41], [-5.043, 7.652, -11.367], [-1.7, 4.265, -11.354], [-7.37, 9.87, -10.482], [-4.513, 9.243, -10.387], [1.642, 2.287, -10.181], [-1.862, 5.773, -10.062], [-5.47, 6.018, -10.216], [-2.116, 2.418, -10.227], [-3.784, 5.974, -8.491], [0.062, 6.041, -8.561], [-0.188, 2.149, -8.592], [-7.579, 5.984, -8.382], [-8.426, 10.067, -8.429], [-0.077, 0.128, -7.16], [-4.006, 3.978, -7.086], [-3.911, 7.984, -7.045], [0.009, 4.063, -7.093], [-8.096, 8.02, -7.082], [-10.11, 8.02, -5.695], [-1.952, 8.016, -5.616], [-6.014, 8.038, -5.711], [1.996, 4.029, -5.661], [-1.998, 4.018, -5.665], [-6.022, 10.037, -4.256], [-2.007, 6.022, -4.256], [-6.022, 6.022, -4.256], [-10.037, 10.037, -4.256], [-2.007, 2.007, -4.256], [-8.029, 6.022, -2.844], [0.0, 6.022, -2.844], [-4.015, 6.022, -2.844], [-8.029, 10.037, -2.844], [0.0, 2.007, -2.844], [-8.029, 8.029, -1.422], [-4.015, 4.015, -1.422], [-4.015, 8.029, -1.422], [0.0, 0.0, -1.422], [0.0, 4.015, -1.422], [-10.037, 8.029, 0.0], [-2.007, 8.029, 0.0], [-6.022, 8.029, 0.0], [2.007, 4.015, 0.0], [-2.007, 4.015, 0.0], [-6.022, 10.037, 1.411], [-2.007, 6.022, 1.411], [-6.022, 6.022, 1.411], [-10.037, 10.037, 1.411], [-2.007, 2.007, 1.411], [-8.029, 6.022, 2.822], [0.0, 6.022, 2.822], [-4.015, 6.022, 2.822], [-8.029, 10.037, 2.822], [0.0, 2.007, 2.822], [-8.029, 8.029, 4.245], [-4.015, 4.015, 4.245], [-4.015, 8.029, 4.245], [0.0, 0.0, 4.245], [0.0, 4.015, 4.245], [-10.033, 8.015, 5.645], [-1.997, 8.036, 5.676], [-6.022, 8.016, 5.665], [2.001, 4.024, 5.657], [-2.016, 4.028, 5.68], [-10.013, 10.026, 7.033], [-6.036, 10.028, 7.063], [-2.04, 2.01, 7.085], [-1.993, 6.041, 7.103], [-6.011, 6.023, 7.105], [0.019, 1.951, 8.403], [-8.052, 6.035, 8.473], [-8.038, 10.027, 8.475], [-3.993, 6.102, 8.535], [-0.01, 6.013, 8.563], [-4.0, 4.087, 9.922], [-8.086, 8.019, 9.905], [0.053, 3.889, 9.865], [4.044, 4.016, 9.887], [-4.135, 8.12, 9.984], [-6.046, 4.422, 11.262], [-1.96, 3.561, 11.216], [-6.163, 8.229, 11.392], [-10.068, 7.963, 11.364], [2.056, 3.787, 11.31], [-6.465, 10.14, 13.034], [-1.998, 1.467, 13.034], [-9.798, 9.883, 12.867], [-6.27, 6.418, 12.997], [-1.211, 4.518, 13.222], [-1.821, 7.371, 13.31], [-8.284, 9.734, 14.139], [0.385, 5.05, 14.198], [-2.217, 5.74, 14.259], [-6.932, 4.353, 14.412], [-7.566, 6.962, 14.298], [1.092, 2.32, 14.266], [-0.982, 0.412, 14.342], [-1.61, 2.988, 14.281], [-4.987, 6.338, 14.392], [-5.629, 9.07, 14.4], [-4.336, 3.673, 14.399], [-10.324, 7.622, 14.324], [-3.422, 6.786, 15.635], [2.631, 2.812, 15.575], [-8.744, 8.137, 15.492], [-0.019, 3.45, 15.552], [-2.752, 4.145, 15.591], [-8.087, 5.465, 15.62], [-6.751, 10.166, 15.696], [-6.07, 7.495, 15.681], [0.62, 0.788, 15.554], [-0.696, 6.132, 15.699], [-2.064, 1.462, 15.703], [-5.389, 4.805, 15.744], [-8.336, 9.677, 16.96], [-2.294, 5.667, 17.035], [-6.962, 4.332, 17.109], [1.088, 2.339, 16.951], [-7.662, 7.039, 16.957], [-1.58, 3.044, 17.008], [-5.612, 9.071, 17.071], [-10.293, 7.729, 16.97], [-4.948, 6.384, 17.112], [-0.922, 0.332, 17.057], [0.423, 4.996, 17.059], [-4.257, 3.68, 17.148], [-3.401, 6.764, 18.563], [-0.71, 6.139, 18.661], [-5.359, 4.855, 18.636], [-2.634, 4.13, 18.523], [-0.024, 3.446, 18.442], [2.732, 2.763, 18.618], [-6.72, 10.092, 18.741], [-2.019, 1.472, 18.652], [0.648, 0.792, 18.457], [-8.714, 8.168, 18.425], [-5.975, 7.542, 18.732], [-8.085, 5.484, 18.51], [-6.924, 4.372, 20.086], [-4.237, 3.701, 20.104], [-4.934, 6.383, 20.187], [-2.248, 5.711, 20.047], [0.411, 4.988, 20.019], [-0.876, 0.353, 20.049], [-10.237, 7.732, 19.946], [-1.602, 2.985, 20.072], [1.104, 2.339, 19.896], [-8.25, 9.76, 20.221], [-5.607, 9.047, 20.224], [-7.625, 7.037, 19.944], [-3.33, 6.822, 21.55], [-0.604, 6.121, 21.618], [-5.378, 4.794, 21.571], [-2.673, 4.14, 21.479], [0.006, 3.446, 21.405], [2.688, 2.856, 21.694], [-6.732, 10.204, 21.694], [-1.983, 1.43, 21.675], [0.72, 0.824, 21.407], [-8.716, 8.104, 21.448], [-6.071, 7.501, 21.695], [-8.001, 5.56, 21.487]]}}], "notes_on_the_results": {"notes": ["a negative interface energy may mean that the two crystals gain by reacting, or may come from where a free chemical potential was put in its range. The barrier is that of the arrangements found, and another search could give a different one", "the search could add or remove atoms at the chemical potentials given, as if from a reservoir, and the interface energy includes what that gained; had the two crystals been their only source, with pure elements left over or the alloy's proportions shifted, the same cells would give −1.23 J/m², or less if those elements reacted in turn", "along (001) this ordered alloy is a stack of pure planes, and the search tried only three of each face's four endings, so which parent compound's layer meets the contact, and a surplus of up to a plane, may come from that limit or from only a slight preference"]}, "run_times": ["structure search with the learned potential PET-MAD, 6 runs (149 to 196 atoms): 463 to 1,232 s each on 16 vCPUs (AMD EPYC, Intel Xeon).", "r²SCAN relaxation in our DFT code (195 atoms): 1,063 s on 16 vCPUs (Intel Xeon).", "r²SCAN single point in our DFT code (195 atoms): 1,898 s on 16 vCPUs (Intel Xeon)."]}